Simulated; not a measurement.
{"formula": "Na3Y2ScSe6", "space_group": "C2/m", "property": "band gap", "method": {"name": "HSE06, without phonons or spin–orbit coupling, but for the values that name the coupling", "program": "dft", "known_error": "In our tests on 150 semiconductors to which it gave 1 to 4 eV, HSE06 missed the measured gap by 0.3 eV on average, and was up to about 1 eV too narrow in ionic ones."}, "notes": ["HSE06's band edges were sought on its k-mesh, at points where the ground state's bands lie at or near their edges, and where its own levels pointed to a narrower gap. So a place that symmetry doesn't fix is usually taken from those bands, and is only rough.", "The change that spin–orbit coupling makes to the gap is from HSE06 made self-consistent with it.", "In our tests on 16 gaps under 4 eV, HSE06 with the coupling was 0.2 eV narrower than measured on average, and it can be 1 eV narrower in an ionic crystal.", "Coordinates of k are in the reciprocal axes of the conventional cell."], "structure": {"cell": {"a": 7.011, "b": 12.146, "c": 7.245, "beta": 108.86}, "sites": [["Na", "2a", 0, 0, 0], ["Na", "4g", 0, 0.3312, 0], ["Y", "4h", 0, 0.1664, 0.5], ["Sc", "2d", 0, 0.5, 0.5], ["Se", "4i", 0.2552, 0, 0.7287], ["Se", "8j", 0.2372, 0.3392, 0.7292]], "relaxed_in": "r²SCAN+rVV10", "starting_structure": "a calculated one from the Alexandria database"}, "values": {"band_gap_eV": 2.5, "gap_type": "indirect", "valence_top_at": "Γ", "conduction_bottom_at": "zone-boundary point k = (0, 1, 0)", "least_direct_gap_eV": 3.05, "least_direct_gap_at": "near k = (0, 0.76, 0)", "band_gap_with_spin_orbit_eV": 2.34, "least_direct_gap_with_spin_orbit_eV": 3.01}, "ground_state": {"method": "r²SCAN+rVV10", "program": "dft", "energy_above_hull_meV_per_atom": 7, "band_gap_eV": 1.97, "magnetic_order": "none"}, "run_times": {"this_property": ["HSE06 single point with band energies, 2 runs (12 atoms): 15 s (18 k-points, bands at 5 k-points) and 17 s (36 k-points, bands at 4 k-points) on 16 vCPUs (AMD EPYC).", "r²SCAN+SOC single point with band energies (12 atoms, 3×3×3 k-mesh, with a search for the band edges over many further k-points): 8 s on 16 vCPUs (AMD EPYC).", "HSE06+SOC single point with band energies (12 atoms, 18 k-points, bands at 2 k-points): 2.8 min on 32 vCPUs (Intel Xeon).", "r²SCAN single point, 2 runs (12 atoms): 10 s (36 k-points) and 28 s (135 k-points) on 4 vCPUs (Intel Xeon).", "r²SCAN single point with band energies (12 atoms, 36 k-points, bands at 79 k-points): 8 s on 16 vCPUs (AMD EPYC).", "r²SCAN single point with band energies, 2 runs (12 atoms, 36 k-points): 12 s (bands at 15 k-points) and 25 s (bands at 47 k-points) on 4 vCPUs (Intel Xeon).", "Together these used 1.8 vCPU-hours."]}}